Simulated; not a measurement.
{"formula": "Sc5Ir2Sn4", "space_group": "Pbam", "property": "electric field gradients and quadrupole couplings", "method": {"name": "r²SCAN", "program": "dft", "known_error": "These runs use the DFT code's usual PAW data, as the ground state did."}, "notes": ["The gradients are for atoms at rest. Vzz is the tensor's principal value of largest size. A coupling is the size of eQVzz/h, for the isotope's tabulated quadrupole moment Q (Stone, IAEA, INDC(NDS)-0833, 2021). A site's number counts its element's sites in the structure's order.", "Spin–orbit coupling is left out, which can move the gradients at and beside Ir and Sn. In our tests it moved some heavy elements' by next to nothing, and Bi's in Bi₂Se₃ by over half.", "The gradients are those of the magnetic state, whose order, uneven filling of the orbitals or slight distortion can give a site a gradient or an asymmetry that the structure's symmetry forbids. Where it makes a site's atoms differ, the largest is given. An NQR line leaves out the hyperfine field of that order, which would split it.", "The remaining notes are on the crystal's structure and ground state.", "r²SCAN can give a metal moments that are too large, or that the real one lacks, and can choose the wrong order."], "caution": "The crystal's structure or ground state is in some doubt; see the notes after the results.", "values": {"sites": {"Sc1": {"Vzz_1e21_V_per_m2": 1.3, "asymmetry": 0.78, "isotope": "45Sc", "quadrupole_coupling_size_MHz": 6.92, "highest_NQR_line_MHz": 1.39}, "Sc2": {"Vzz_1e21_V_per_m2": 2.56, "asymmetry": 0.62, "isotope": "45Sc", "quadrupole_coupling_size_MHz": 13.6, "highest_NQR_line_MHz": 2.8}, "Sc3": {"Vzz_1e21_V_per_m2": 5.52, "asymmetry": 0.35, "isotope": "45Sc", "quadrupole_coupling_size_MHz": 29.4, "highest_NQR_line_MHz": 6.22}, "Ir": {"Vzz_1e21_V_per_m2": 26.4, "asymmetry": 0.17, "Vzz_axis": "along c", "isotope": "191Ir", "quadrupole_coupling_size_MHz": 522, "highest_NQR_line_MHz": 262}, "Sn1": {"Vzz_1e21_V_per_m2": -16.5, "asymmetry": 0.24}, "Sn2": {"Vzz_1e21_V_per_m2": -13.8, "asymmetry": 0.43}}}, "structure": {"cell": {"a": 7.706, "b": 17.344, "c": 3.378}, "sites": [["Sc", "2a", 0, 0, 0], ["Sc", "4g", 0.1286, 0.418, 0], ["Sc", "4g", 0.24, 0.2189, 0], ["Ir", "4h", 0.031, 0.3071, 0.5], ["Sn", "4h", 0.0855, 0.8467, 0.5], ["Sn", "4h", 0.2008, 0.5667, 0.5]], "relaxed_in": "r²SCAN", "starting_structure": "a guess, made by putting other elements into another crystal's structure, and relaxing or resizing it with learned potentials"}, "ground_state": {"method": "r²SCAN", "program": "dft", "energy_above_hull_meV_per_atom": 8, "magnetic_order": "antiferromagnetic", "kind_of_order_is_decided_in_this_method": false}, "notes_on_the_results": {"notes": ["By Löwdin's projections in the DFT code, Ir's d orbitals hold 8.17 electrons, and dxy + dx²−y² − (dxz + dyz)/2 − dz² is +0.04, with z along the axis of Vzz. These counts move charge from anions to cations, so they compare only between sites with like neighbours, and to about 0.03 electron. A positive imbalance makes Vzz more positive, but uneven p orbitals, which aren't counted, often outweigh it.", "The gradient at Ir is less sure than the known error says.", "At Sc1, Sc2, Sc3, Sn1 and Sn2, a coarser mesh of k-points may change the gradient by up to a quarter, or by 0.04 × 10²¹ V/m² where it is small.", "The remaining notes are on the crystal's structure and ground state.", "The magnetic order is undecided, since the lowest states are too close to rank with confidence."]}, "run_times": {"this_property": ["r²SCAN single point with electric field gradients (22 atoms, 420 k-points, spin-polarised): 9.4 min on 16 vCPUs (Intel Xeon).", "r²SCAN single point with electric field gradients on a coarser k-mesh as a check (22 atoms, 200 k-points, spin-polarised): 3.4 min on 16 vCPUs (Intel Xeon).", "r²SCAN single point (22 atoms, 200 k-points, spin-polarised): 5.2 min on 16 vCPUs (Intel Xeon).", "Together these used 4.8 vCPU-hours."]}}